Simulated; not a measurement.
{"formula": "Ba4NpN5", "space_group": "I4", "property": "Bader charges", "method": {"name": "r²SCAN, with Bader's analysis of the density", "program": "our DFT code", "known_error": "In our tests on over 100 crystals, our DFT code's and VASP's mean charges of an element differed by 0.01 e in the median, and by about 0.3 e at most, in perchlorates, where our DFT code's match a calculation with all the electrons."}, "notes": ["Sites are numbered by element in the order of the structure's list, and are given only where an element's atoms differ by 0.05 e or more.", "A Bader charge is not an oxidation state: in a salt it's usually smaller, and in an alloy it also counts how the atoms share the space.", "Our own script averages the atoms' charges, and gives any maximum of the density on a bond between two like atoms of a non-metal or metalloid to those atoms.", "The values leave out spin–orbit coupling.", "The remaining notes are on the crystal's structure and ground state.", "With spin–orbit coupling a gap in r²SCAN is usually too narrow, so it needn't be nearer the real one than the gap without."], "structure": {"cell": {"a": 8.55, "c": 5.59}, "sites": [["Ba", "8c", 0.1035, 0.2949, 0], ["Np", "2a", 0, 0, 0.4851], ["N", "2a", 0, 0, 0.0971], ["N", "8c", 0.079, 0.2277, 0.5024]], "relaxed_in": "r²SCAN", "starting_structure": "a calculated one from the Alexandria database"}, "values": {"mean_charges_e": {"Ba": 1.35, "Np": 2.29, "N": -1.54}, "charges_of_unlike_sites_e": {"N1": -1.59, "N2": -1.53}, "mean_basin_volumes_Å3": {"Ba": 25.8, "Np": 16.0, "N": 17.1}}, "ground_state": {"method": "r²SCAN", "program": "our DFT code", "energy_above_hull_meV_per_atom": 0, "magnetic_order": "none"}, "notes_on_the_results": {"notes": ["The remaining notes are on the crystal's structure and ground state.", "At its size, the gap in r²SCAN is typically 20 to 40% too narrow, by our tests, and can be under half the real one."]}, "run_times": {"this_property": ["Our DFT code, r²SCAN single point with Bader charges (10 atoms, 180 k-points): 18 s on 4 vCPUs (AMD EPYC)."]}}